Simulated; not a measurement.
{"formula": "Sr2CdZnO2S2", "space_group": "P3m1", "property": "relaxed structure and formation energy", "method": {"name": "r²SCAN", "program": "dft", "known_error": "On compounds other than oxides and halides in our tests, it missed measured formation enthalpies by 0.06 eV per atom and volumes by 1.6% on average. Its competing phases and elements may have used any of our builds. Put on one zero, their energies agreed within 0.13 meV per atom in nine of ten, but about one magnetic run in fifty ended in another state."}, "notes": ["A learned potential took the relaxation's first steps, and DFT finished it. No distortion of lower symmetry was looked for, except any that an order of spins or orbitals brings, so the crystal may be unstable against one.", "The hull is built from a list of measured and predicted phases of these elements, in the same method. Most of those were relaxed by a learned potential and then loosely by DFT, which in a few left the potential's cell as it was.", "A label such as Sr1 counts that element's sites, in the structure's order.", "Our list of phases has no other structure of this formula, so none was compared.", "The gap in r²SCAN is typically 20 to 30% too narrow, by our tests."], "structure": {"cell": {"a": 3.968, "c": 11.96}, "sites": [["Sr", "1a", 0, 0, 0], ["Sr", "1b", "1/3", "2/3", 0.478], ["Cd", "1c", "2/3", "1/3", 0.7212], ["Zn", "1c", "2/3", "1/3", 0.2207], ["O", "1c", "2/3", "1/3", 0.0636], ["O", "1c", "2/3", "1/3", 0.5436], ["S", "1a", 0, 0, 0.2904], ["S", "1b", "1/3", "2/3", 0.815]], "relaxed_in": "r²SCAN", "before_relaxation": {"source": "a calculated one from the Open Quantum Materials Database", "space_group": "P3m1", "cell": {"a": 3.969, "c": 12.063}, "sites": [["Sr", "1a", 0, 0, 0], ["Sr", "1b", "1/3", "2/3", 0.4783], ["Cd", "1c", "2/3", "1/3", 0.7221], ["Zn", "1c", "2/3", "1/3", 0.221], ["O", "1c", "2/3", "1/3", 0.0631], ["O", "1c", "2/3", "1/3", 0.544], ["S", "1a", 0, 0, 0.2912], ["S", "1b", "1/3", "2/3", 0.8166]]}}, "values": {"formation_energy_eV_per_atom": -1.978, "energy_above_hull_meV_per_atom": 4, "cohesive_energy_eV_per_atom": 4.19, "band_gap_eV": 2.6, "gap_is_direct": true, "least_direct_gap_eV": 2.6, "density_g_per_cm3": 4.57, "volume_Å3_per_atom": 20.38, "magnetic_order": "none", "dimensions_of_bonding": 3, "is_polar": true, "nearest_neighbours_Å": {"Zn–O": 1.88, "Cd–O": 2.12, "Sr–O": 2.41, "Zn–S": 2.44, "Cd–S": 2.55}, "neighbours": {"Sr1 and Sr2": "3 O at 2.41 to 2.42 Å and 3 S at 3.19 to 3.21 Å [more S from 3.47 Å]", "Cd": "1 O at 2.12 Å and 3 S at 2.55 Å [CdOS₃ tetrahedron, angles 102 to 116°]", "Zn": "1 O at 1.88 Å and 3 S at 2.44 Å [ZnOS₃ tetrahedron]", "O1": "1 Zn at 1.88 Å and 3 Sr at 2.41 Å", "O2": "1 Cd at 2.12 Å and 3 Sr at 2.42 Å", "S1": "3 Zn at 2.44 Å and 3 Sr at 3.21 Å", "S2": "3 Cd at 2.55 Å and 3 Sr at 3.19 Å"}, "shortest_distances_of_other_pairs_Å": {"Sr–Zn": 3.49, "Sr–Cd": 3.7, "Sr–Sr": 3.97, "Cd–Cd": 3.97, "Zn–Zn": 3.97}, "lowest_mixture_of_other_formulas": [{"formula": "SrCdOS", "space_group": "P6_3mc", "share_of_atoms": 0.5, "formation_energy_eV_per_atom": -1.911, "structure_is_from": "OQMD"}, {"formula": "SrZnOS", "space_group": "P6_3mc", "share_of_atoms": 0.5, "formation_energy_eV_per_atom": -2.054, "structure_is_from": "OQMD"}], "energy_above_that_mixture_meV_per_atom": 4}, "notes_on_the_results": {"notes": ["Through its 3 O and 3 S, Sr1 shares edges with 6 Sr and 3 Cd, and corners with 3 Cd and 3 Zn. Through its 3 O and 3 S, Sr2 shares edges with 6 Sr and 3 Zn, and corners with 3 Cd and 3 Zn. Through its 1 O and 3 S, Cd shares edges with 3 Sr, and corners with 6 Sr and 6 Cd (Cd–S–Cd 102°). Through its 1 O and 3 S, Zn shares edges with 3 Sr, and corners with 6 Sr and 6 Zn (Zn–S–Zn 109°).", "The formation energy is relative to fcc Sr (ferromagnetic in r²SCAN, unlike the real metal; the moments lower that metal by about 8 meV per Sr atom), hcp Cd, hcp Zn, O₂ molecules and orthorhombic S₈.", "No moments survive from a start with parallel spins.", "The band gap is direct, at Γ."]}, "run_times": {"relaxation_and_ground_state": ["The learned potential PET-MAD, first guess at the structure, which DFT may not use (8 atoms): 12 s on 4 vCPUs (AMD EPYC).", "r²SCAN single point, 2 runs (8 atoms): 20 s (72 k-points, spin-polarised) and 20 s (288 k-points) on 4 vCPUs (Intel Xeon).", "r²SCAN relaxation (8 atoms, 72 k-points, 5 steps): 21 s on 4 vCPUs (Intel Xeon).", "r²SCAN single point with band energies, 2 runs (8 atoms, 72 k-points): 13 s (bands at 3 k-points) and 23 s (bands at 54 k-points) on 4 vCPUs (Intel Xeon).", "Together these used 7.3 vCPU-minutes."]}}